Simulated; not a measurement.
{"formula": "MgSn(SO4)2", "space_group": "C2/m", "property": "effective masses", "method": {"name": "r²SCAN without spin–orbit coupling or phonons, as the bare bands' conductivity masses, averaged over each edge's carriers at 300 K", "program": "The DFT code and BoltzTraP2 26.3.1", "known_error": "In our tests against HSE06 with spin–orbit coupling, r²SCAN's mean masses were 8% off for the electrons of 12 semiconductors and 13% off for the holes of nine, which were mostly too light."}, "notes": ["A carrier's mass is the harmonic mean over directions.", "The distance to the next band is the least at one k-point, among the states within 0.1 eV of the edge.", "Spin–orbit coupling on its heavy atoms can change the masses markedly.", "Coordinates of k are in the reciprocal axes of the conventional cell.", "The remaining notes are on the crystal's structure and ground state.", "The gap in r²SCAN is typically 20 to 30% too narrow, by our tests."], "values": {"electron_mass_mₑ": 1.5, "electron_masses_by_direction_mₑ": {"along b": 1.1, "at 11° from c": 1.5, "at 11° from the normal to the bc plane": 2.4}, "electron_density_of_states_mass_mₑ": 2.5, "effective_density_of_conduction_states_at_300_K_per_cm3": 9.8e+19, "conduction_bottom_at": "zone-boundary point k = (0.5, 0.5, 0)", "distance_to_the_next_conduction_band_eV": 0.68, "hole_mass_mₑ": 2.2, "hole_masses_by_direction_mₑ": {"at 8° from c": 1.6, "along b": 1.7, "at 8° from the normal to the bc plane": 8.1}, "hole_density_of_states_mass_mₑ": 3.8, "effective_density_of_valence_states_at_300_K_per_cm3": 1.9e+20, "valence_top_at": "near k = (0.02, 0.42, 0.5)", "distance_to_the_next_valence_band_eV": 0.73}, "structure": {"cell": {"a": 8.174, "b": 5.226, "c": 7.344, "beta": 92.96}, "sites": [["Mg", "2a", 0, 0, 0], ["Sn", "2c", 0, 0, 0.5], ["S", "4i", 0.3643, 0, 0.223], ["O", "4i", 0.2382, 0, 0.0764], ["O", "4i", 0.2991, 0, 0.4071], ["O", "8j", 0.0307, 0.2678, 0.7925]], "relaxed_in": "r²SCAN", "starting_structure": "a calculated one from the Alexandria database"}, "ground_state": {"method": "r²SCAN", "program": "dft", "energy_above_hull_meV_per_atom": 51, "magnetic_order": "none"}, "run_times": {"this_property": ["r²SCAN single point with band energies, 5 runs (12 atoms, 63 k-points): from 11 s (bands at 105 k-points) to 15 s (bands at 263 k-points) on 16 vCPUs (AMD EPYC), summing to 64 s.", "r²SCAN single point with band energies (12 atoms, 63 k-points, bands at 1 k-point): 6 s on 4 vCPUs (AMD EPYC).", "BoltzTraP2, band interpolation and Boltzmann transport (12 atoms, 3 bands, 622 irreducible k-points): 7 s on 4 vCPUs (Intel Xeon).", "Together these used 18 vCPU-minutes."]}}